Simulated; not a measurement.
{"formula": "Cs2UO2(P2O7)", "space_group": "Pmmn", "property": "point defect", "of": {"defect": "Ba on Cs's site", "site": ["Cs", "4e", 0.25, 0.0737, 0.4832]}, "method": {"name": "HSE06 supercell at one k-point, with the atoms held where r²SCAN left them after a search in PBEsol, and corrected for its size", "program": "VASP 6.6.1, with our DFT code for the band gap and the permittivities, and pydefect 0.10.1 for the correction"}, "notes": ["Charges from +1 to −1 were calculated, in a supercell of 112 atoms whose images lie 12.4 Å apart. There, at one mean-value k-point, away from Γ, VASP relaxed eleven defect structures with PBEsol, and then, with r²SCAN, the best at each charge that the defect held. A relaxation stops, often at its first step in the second functional, once it is predicted to gain under 4 meV more in the first or 8 meV in the second, and that gain is counted. One that runs out of steps may have up to 50 meV left. The size correction (after Kumagai and Oba) uses a static permittivity of 5.4 to 9.0 by axis. Of two sites it is on the one that is lowest at a charge of +1, by 0.23 eV in PBEsol. Its other charges were started only there, and on another site its levels may differ.", "Only the nearest neighbours are listed, so longer bonds may be left out.", "The remaining notes are on the crystal's structure and ground state.", "Where empty 5f levels set the gap, that in r²SCAN can be far narrower than a hybrid functional's, and we haven't tested it against measurement.", "With spin–orbit coupling a gap in r²SCAN is usually too narrow, so it needn't be nearer the real one than the gap without."], "caution": "Some of these results are doubtful; see the notes after them.", "values": {"host_band_gap_eV": 4.35, "stable_charges": [1, 0], "further_charges_may_be_stable": true, "transition_levels": [{"charges": "+1/0", "above_valence_band_eV": 3.32, "below_conduction_band_eV": 1.03}]}, "structure": {"origin_choice": 2, "cell": {"a": 12.691, "b": 12.835, "c": 6.192}, "sites": [["Cs", "4e", 0.25, 0.0737, 0.4832], ["Cs", "4f", 0.5719, 0.25, 0.4926], ["U", "4c", 0, 0, 0], ["P", "4e", 0.25, 0.6328, 0.9938], ["P", "4f", 0.1313, 0.25, 0.9879], ["O", "2a", 0.25, 0.25, 0.0862], ["O", "2b", 0.25, 0.75, 0.0909], ["O", "4e", 0.25, 0.6331, 0.754], ["O", "4f", 0.1325, 0.25, 0.7483], ["O", "8g", 0.0453, 0.0118, 0.7274], ["O", "8g", 0.0811, 0.1535, 0.0942], ["O", "8g", 0.1515, 0.5849, 0.1004]], "relaxed_in": "r²SCAN", "starting_structure": "a calculated one from the Materials Project"}, "ground_state": {"method": "r²SCAN", "program": "our DFT code", "energy_above_hull_meV_per_atom": 0, "magnetic_order": "none"}, "notes_on_the_results": {"notes": ["VASP then ran HSE06 on two of the defect's structures and on the perfect cell, with the atoms held. Those are the states that were stable in r²SCAN or might become so, and the hybrid hasn't tested any other charge. The valence-band top is the perfect cell's highest level, moved by r²SCAN's step from its k-point to the true top, and the gap of 4.4 eV is HSE06's by our DFT code. These values leave out spin–orbit coupling, which narrows the ground state's gap by 0.21 eV.", "As the Fermi level rises through the gap, the defect's charge goes from +1 to 0. (+1/0) lies 3.32 eV above the valence-band top and 1.03 eV below the conduction-band bottom. No negative state was found to be stable in the gap (but no starting structure put a second electron into the first one's distortion).", "Counting from the valence-band top, the study from r²SCAN's energies, in the same gap, has (+1/0) at 2.93 eV. That study's energy at a charge of 0 isn't plain r²SCAN's, whose self-interaction tends to spread a carrier. The trapped electron's energy is taken from its orbital, as calculated in the same structure without that carrier.", "At a charge of +1, it has 10 O at 2.80 to 3.43 Å, where Cs had 10 O at 3.11 to 3.38 Å. At a charge of 0, with one unpaired electron and 92% of the atoms' spin on one U, it has 8 O at 2.69 to 3.46 Å, where Cs had 10 O at 3.11 to 3.38 Å (of which 2 O are now 3.59 to 3.64 Å away), and lies 0.4 Å off the site.", "At a charge of 0, HSE06 leaves a force of 1.5 eV/Å, net of any in the perfect cell, on an atom, so that state might gain up to some tenths of an eV by relaxing. With self-interaction taken out, the study in r²SCAN traps an electron 1.42 eV from the conduction-band bottom, at a charge of 0. Methods can differ by half an eV or more on such a carrier, even on one structure.", "Much of the conduction-band bottom lies on U, whose 5f levels r²SCAN misplaces, so the defect's levels are less sure than usual. At a charge of −1 the extra electrons spread widely from each of the search's usual starting structures that settled in PBEsol, whose conduction band lies too low. A DX centre isn't ruled out.", "HSE06 often makes so wide a gap too narrow, by a few tenths of an eV or, in the widest, by over 2 eV, so levels may lie further from one edge or both than is given, and one just inside the true gap may be missed.", "The remaining notes are on the crystal's structure and ground state.", "The ground state's band edges weren't searched for again with spin–orbit coupling, so its gap with that may be too wide."], "on_the_method": {"known_error": "Twenty donors' levels were 0.13 eV from measured ones on average, but the eight deeper than 0.1 eV were 0.3 off and the worst 1.2."}}, "run_times": {"this_property": ["Our DFT code, r²SCAN single point (56 atoms, 12 k-points): 32 s on 4 vCPUs (AMD EPYC).", "Our DFT code, HSE06 single point with band energies (56 atoms, 6 k-points, bands at 1 k-point): 3.2 min on 32 vCPUs (AMD EPYC).", "Our DFT code, r²SCAN single point with band energies (56 atoms, 45 k-points, bands at 4 k-points): 20 s on 16 vCPUs (AMD EPYC).", "Our DFT code, r²SCAN DFPT Γ-point phonons, permittivity and Born charges with their ground state (56 atoms, 24 k-points, 96-point k-mesh for the field's response in a reduced basis): 73 min on 32 vCPUs (AMD EPYC).", "pydefect, finite-size charge corrections, 19 runs: 2 to 4 s each on 4 vCPUs, summing to 56 s.", "Its runs, timed or not, include those on the perfect crystal, and the semilocal search for the defect's structures."]}}